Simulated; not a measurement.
{"formula": "RbCeMnS3", "space_group": "Cmcm", "property": "altermagnetism and spin splitting", "method": {"name": "r²SCAN+rVV10", "program": "our DFT code", "known_error": "Its classing of a given order agreed with a second analysis for all 137 antiferromagnets in our tests, so it is as sure as the calculated order and structure."}, "notes": ["The remaining notes are on the crystal's structure and ground state.", "r²SCAN leaves the 4f electron of trivalent Ce at the Fermi level, which can make an insulator a metal. A partly filled 4f shell has several states in r²SCAN, and a calculation can end in one that is up to 0.1 eV per atom above the lowest.", "Beside the open 4f shell of trivalent Ce, Eu or Yb, the gap in r²SCAN+rVV10 usually opens at the 4f levels, and was 4 to 8 times too narrow in our tests on five oxides.", "r²SCAN+rVV10 can choose the wrong magnetic order, or give one to a crystal that really has none."], "structure": {"cell": {"a": 4.171, "b": 14.301, "c": 11.089}, "sites": [["Rb", "4c", 0, 0.2592, 0.25], ["Ce", "4a", 0, 0, 0], ["Mn", "4c", 0, 0.5371, 0.25], ["S", "4c", 0, 0.9455, 0.25], ["S", "8f", 0, 0.3758, 0.5699]], "relaxed_in": "r²SCAN+rVV10", "starting_structure": "a calculated one from the Alexandria database"}, "values": {"is_altermagnet": false, "largest_spin_moment_within_a_sphere_μB": 4.01, "best_other_order_less_best_altermagnet_meV_per_magnetic_atom": -18}, "ground_state": {"method": "r²SCAN+rVV10", "program": "our DFT code", "energy_above_hull_meV_per_atom": 31, "magnetic_order": "antiferromagnetic"}, "repeats": [{"of": "an analysis of altermagnetism", "report": ["VASP calculated it again in r²SCAN+rVV10, from its magnetic order and with no atom moved. The largest moment in an atom's sphere is 4.00 μB, where it was 4.01.", "Spin symmetry: it isn't an altermagnet, since a translation takes one spin's atoms to the other's, which makes the two spins' bands the same at every k-point. VASP made no search of its own for magnetic orders. It recalculated the best order that isn't an altermagnet and the ground state's best order that is one. Against the best order that isn't an altermagnet, that rival lies 50 meV per Ce or Mn atom lower. That compares the best order of each sort on the structure and k-points of the search's rougher runs, and so leaves out what each gains by relaxing."], "run_times": {"this_calculation": ["VASP, r²SCAN+rVV10 single point, 5 runs (spin-polarised): from 32 min (12 atoms, 144 k-points) to 5.8 h (24 atoms, 72 k-points) on 16 vCPUs (AMD EPYC), summing to 16 h."]}}], "notes_on_the_results": {"notes": ["In the calculated order, Mn spins are opposed in all of the Mn–Mn pairs at 4.17 Å and in none at 5.64 Å. In the calculated order, Ce spins are opposed in all of the Ce–Ce pairs at 4.17 Å and in all at 5.54 Å. The real crystal's pattern can be another.", "It isn't an altermagnet, since a translation takes one spin's atoms to the other's, which makes the two spins' bands the same at every k-point. Of the orders that were searched, the best altermagnet lies 18 meV per Ce or Mn atom higher. That compares the best order of each sort on the structure and k-points of the search's rougher runs, and so leaves out what each gains by relaxing."]}}